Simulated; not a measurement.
{"formula": "Ca3LaSn12", "space_group": "P4/mmm", "property": "plasma frequency and Fermi velocity", "method": {"name": "r²SCAN", "program": "The DFT code and BoltzTraP2 26.3.1", "known_error": "In our tests on 28 metals, its plasma frequencies missed the measured ones by 13% in the median and were mostly too high, most of all in the magnets Fe and FeSn, at 1.7 and 2.6 times the measured."}, "notes": ["BoltzTraP2 interpolated the bands from 15960 irreducible k-points. The sums over the Fermi surface are at 300 K, without spin–orbit coupling. The plasma frequency is Drude's, unscreened. All electrons are taken to have one mean free path λ, which isn't calculated. Correlations that make electrons heavier are left out.", "The remaining notes are on the crystal's structure and ground state.", "r²SCAN puts grey tin, the reference for Sn, about 0.1 eV per atom too far below white tin, the metal (against the real difference in Mehl et al., arXiv:2010.07168). So a metal's formation energy can be about 0.1 eV too high for each Sn atom, as our fit to measured intermetallics also finds, with a wide scatter. That changes its energy above the hull only where elemental Sn is a competing phase."], "values": {"plasma_frequency_eV": 4.93, "rms_fermi_velocity_1e5_m_per_s": 7.98, "resistivity_times_mean_free_path_1e-16_ohm_m2": 17.4, "lowest_plasma_frequency_eV": 4.87, "highest_plasma_frequency_eV": 5.07, "resistivity_times_mean_free_path_along_best_axis_1e-16_ohm_m2": 16.7, "resistivity_times_mean_free_path_along_worst_axis_1e-16_ohm_m2": 17.8}, "structure": {"cell": {"a": 4.76, "c": 18.961}, "sites": [["Ca", "1a", 0, 0, 0], ["Ca", "2g", 0, 0, 0.249], ["La", "1b", 0, 0, 0.5], ["Sn", "1c", 0.5, 0.5, 0], ["Sn", "1d", 0.5, 0.5, 0.5], ["Sn", "2h", 0.5, 0.5, 0.2476], ["Sn", "4i", 0, 0.5, 0.1241], ["Sn", "4i", 0, 0.5, 0.3711]], "relaxed_in": "r²SCAN", "starting_structure": "a calculated one from the Alexandria database"}, "ground_state": {"method": "r²SCAN", "program": "dft", "energy_above_hull_meV_per_atom": 41, "magnetic_order": "none"}, "notes_on_the_results": {"notes": ["The plasma frequency is 4.87 eV in the ab plane and 5.07 along c, with a root mean square of 4.93. On their own k-mesh, these sums have 0.39 states per eV and atom at the Fermi level.", "The resistivity times λ is 17.8 × 10⁻¹⁶ Ω m² in the ab plane and 16.7 along c, with a harmonic mean of 17.4."]}, "run_times": {"this_property": ["r²SCAN single point with band energies, 29 runs (16 atoms, 128 k-points): from 17 s (bands at 30 k-points) to 2.5 min (bands at 1,451 k-points) on 16 vCPUs (AMD EPYC), summing to 42 min.", "BoltzTraP2, band interpolation and Boltzmann transport, 6 runs (16 atoms): from 5 s (9 bands, 30 irreducible k-points) to 42 s (10 bands, 2,240 irreducible k-points) on 4 vCPUs (AMD EPYC), summing to 89 s.", "BoltzTraP2, band interpolation and Boltzmann transport, 2 runs (16 atoms, 10 bands): 5.4 min (6,027 irreducible k-points) and 30 min (15,960 irreducible k-points) on 32 vCPUs.", "Together these used 30 vCPU-hours."]}}